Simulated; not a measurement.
{"formula": "GeAs2Se4", "space_group": "R-3m", "property": "Seebeck coefficient against doping and temperature", "of": {"carriers": "electrons"}, "method": {"name": "Boltzmann equation at a constant relaxation time, on HSE06's bands with spin–orbit coupling, as our own script fitted them to its levels and r²SCAN's", "program": "The DFT code and BoltzTraP2 26.3.1", "known_error": "In our tests on 16 doped crystals with gaps under 1 eV in r²SCAN, it missed 66 measured coefficients by 20 μV/K in the median, and nine in ten by under 70. Our checks add no k-points between the lines that a note describes, so a value can occasionally be off by several times what they show, above all where many bands cross near an edge, as in a supercell."}, "notes": ["Each mass is that of one parabolic band with as many electrons and the same conductivity or Seebeck coefficient. Those are of the electrons alone, and count the undoped crystal's own among them.", "The values without an axis are for grains of all orientations side by side.", "While one sign of carrier conducts, the coefficient depends on how the relaxation time changes with energy, and not on its length. The second set of values has scattering in proportion to the density of states, which in doped crystals missed measurements by more, nearly always falling short, and sometimes had the wrong sign.", "Doping only moves the Fermi level in the static crystal's bands, which is crude at 10²¹ per cm³. Phonon drag and polarons are left out, and whether the crystal can be so doped or so heated isn't calculated."], "caution": "Some of these results are doubtful; see the notes after them.", "values": {"net_doping_per_cm3": [1e+18, 1e+19, 1e+20, 1e+21], "seebeck_coefficient_microvolt_per_K": {"300 K": [-360, -201, -88, -53], "600 K": [-520, -332, -174, -102], "900 K": [-256, -414, -253, -138]}, "seebeck_coefficient_with_scattering_by_density_of_states_microvolt_per_K": {"300 K": [-254, -80, -19, -9], "600 K": [-381, -193, -62, -24], "900 K": [-376, -274, -116, -41]}, "seebeck_coefficient_by_axis_microvolt_per_K": {"a": {"300 K": [-360, -201, -88, -49], "600 K": [-519, -330, -171, -96], "900 K": [-313, -411, -245, -130]}, "c": {"300 K": [-358, -204, -94, -76], "600 K": [-539, -360, -212, -135], "900 K": [57, -446, -316, -175]}}, "conductivity_over_relaxation_time_1e18_per_ohm_m_s": {"300 K": [0.14, 1.3, 9.6, 70], "600 K": [0.1, 0.98, 8.3, 70], "900 K": [0.2, 0.85, 7.7, 69]}, "conductivity_over_relaxation_time_by_axis_1e18_per_ohm_m_s": {"a": {"300 K": [0.19, 1.8, 13, 88], "600 K": [0.14, 1.4, 11, 88], "900 K": [0.25, 1.1, 10, 86]}, "c": {"300 K": [0.031, 0.29, 2.2, 33], "600 K": [0.025, 0.24, 2.2, 34], "900 K": [0.093, 0.26, 2.5, 34]}}, "undoped_seebeck_coefficient_microvolt_per_K": {"600 K": null, "900 K": null}, "undoped_seebeck_coefficient_with_scattering_by_density_of_states_microvolt_per_K": {"600 K": -564, "900 K": -361}, "undoped_seebeck_coefficient_by_axis_microvolt_per_K": {"a": {"600 K": -220, "900 K": -147}, "c": {"600 K": 493, "900 K": 277}}, "undoped_conductivity_over_relaxation_time_1e18_per_ohm_m_s": {"600 K": 0.0075, "900 K": 0.17}, "undoped_conductivity_over_relaxation_time_by_axis_1e18_per_ohm_m_s": {"a": {"600 K": 0.0091, "900 K": 0.21}, "c": {"600 K": 0.0043, "900 K": 0.1}}, "undoped_carriers_of_each_sign_per_cm3": {"600 K": 4.4e+16, "900 K": 1.2e+18}, "fermi_level_above_the_conduction_band_bottom_eV": {"300 K": [-0.03, 0.04, 0.15, 0.4], "600 K": [-0.15, -0.03, 0.12, 0.38], "900 K": [-0.26, -0.13, 0.06, 0.35]}, "conductivity_mass_in_electron_masses": {"300 K": [0.2, 0.22, 0.29, 0.4], "600 K": [0.28, 0.29, 0.34, 0.4], "900 K": [0.34, 0.34, 0.37, 0.41]}, "seebeck_mass_in_electron_masses": {"300 K": [0.35, 0.45, 0.67, 1.8], "600 K": [0.63, 0.66, 0.82, 1.8], "900 K": [0.92, 0.94, 1.1, 1.8]}, "highest_power_factor_over_relaxation_time_1e10_W_per_m_K2_s": {"300 K": 20, "600 K": 73, "900 K": 130}, "doping_at_that_power_factor_per_cm3": {"300 K": 1e+21, "600 K": 1e+21, "900 K": 1e+21}, "seebeck_coefficient_at_that_power_factor_microvolt_per_K": {"300 K": -53, "600 K": -102, "900 K": -138}, "with_a_coefficient_of_at_least_100_microvolt_per_K": {"highest_power_factor_over_relaxation_time_1e10_W_per_m_K2_s": {"300 K": 8.4}, "doping_at_that_power_factor_per_cm3": {"300 K": 5e+19}, "seebeck_coefficient_at_that_power_factor_microvolt_per_K": {"300 K": -122}}, "gap_of_these_bands_eV": 0.75}, "structure": {"cell": {"a": 3.82, "c": 37.696}, "sites": [["Ge", "3a", 0, 0, 0], ["As", "6c", 0, 0, 0.4239], ["Se", "6c", 0, 0, 0.1282], ["Se", "6c", 0, 0, 0.2896]], "relaxed_in": "r²SCAN+rVV10", "starting_structure": "a calculated one, made by putting other elements into a structure from the Materials Project or the Crystallography Open Database and relaxing it with the learned potential PET-OMat"}, "ground_state": {"method": "r²SCAN+rVV10", "program": "dft", "energy_above_hull_meV_per_atom": 73, "magnetic_order": "none"}, "notes_on_the_results": {"notes": ["The bands are r²SCAN's, corrected by a fit to HSE06's own levels at 37 k-points. Near the edges the fit misses a point that is left out of it by about 7 meV, on average.", "The bands have a gap of 0.75 eV, against a gap of 0.57 eV in r²SCAN with spin–orbit coupling. HSE06 was made self-consistent on a thin k-mesh, which can widen a narrow gap by about 0.05 eV.", "The sums count the calculated bands' states within 1.2 eV of the band edges, with BoltzTraP2's limit on the Fermi function's argument (fd._FD_XMAX) set to 60. For the second set, our script finds the mean squared velocity at each energy in bins of 0.005 meV, on up to eight randomly shifted k-meshes.", "BoltzTraP2 interpolated the bands from 4,254 k-points that symmetry leaves distinct, and misses further points near the edges by about 1 meV. The crystal's lattice planes lie up to 12.6 Å apart, so each k-point near a band edge was put on a line of 16 across the zone, at right angles to those planes. As a check, the sums were repeated with lines of half as many, and with a Fourier series that is smoother from one line to the next, each time with other random shifts. That changes the given tables of Seebeck coefficients and conductivities by 5% or less, with a coefficient's size taken as at least 86 μV/K and at most 500. Any that it changes by over 5%, or doesn't give, is null, as is an axis's coefficient wherever its conductivity is. So is any mass or power factor that rests on one, or itself changes by over 10%, or whose best doping isn't settled.", "The undoped crystal's own electrons and holes change the coefficient by 10 μV/K or more up to 10¹⁹ per cm³ at 900 K, and the second set's often at heavier doping and lower temperature too. Those values hang on the gap, and on giving electrons and holes the same relaxation time.", "The undoped values hang on the gap, and the coefficient above all on the assumption that electrons and holes have the same relaxation time. At 600 K they hold only for a perfect crystal, since a real one's defects can outnumber so few carriers. At 300 K so few carriers cross the gap that they aren't given.", "The highest power factor is sought among the dopings of 10¹⁷ to 10²¹ per cm³ that give the coefficient the carriers' own sign, and leave the Fermi level within 0.5 eV of the gap. At 300, 600 and 900 K it is still rising at one of those limits. At 300 K its coefficient is under 100 μV/K in size, so the carriers' own conduction of heat would leave a poor thermoelectric.", "The remaining notes are on the crystal's structure and ground state.", "At its size, the gap in r²SCAN+rVV10 is typically 20 to 40% too narrow, by our tests, and can be under half the real one."]}, "run_times": {"this_property": ["r²SCAN single point (7 atoms, 100 k-points): 4 s on 4 vCPUs (Intel Xeon 6975P-C).", "r²SCAN single point (7 atoms, 256 k-points): 8 s on 4 vCPUs (AMD EPYC).", "r²SCAN single point with band energies, 3 runs (7 atoms, 128 k-points): from 7 s (bands at 11 k-points) to 17 s (bands at 47 k-points) on 4 vCPUs, summing to 40 s.", "r²SCAN+SOC single point with band energies, 9 runs (7 atoms, 128 k-points): from 10 s (bands at 30 k-points) to 23 s (bands at 99 k-points) on 16 vCPUs (AMD EPYC), summing to 2.5 min.", "r²SCAN+SOC single point with band energies (7 atoms, 128 k-points, bands at 5 k-points): 16 s on 4 vCPUs (Intel Xeon).", "Gaussian-process model of a hybrid's correction to the bands, 3 runs: 2 to 3 s each on 4 vCPUs (AMD EPYC), summing to 7 s.", "HSE06+SOC single point with band energies, 2 runs (7 atoms, 25 k-points, light settings): 69 s (bands at 18 k-points) and 77 s (bands at 14 k-points) on 16 vCPUs (AMD EPYC).", "r²SCAN+SOC single point with band energies, 28 runs (7 atoms, 128 k-points): from 12 s to 1.7 min (both of those: bands at 131 k-points) on 16 vCPUs (Intel Xeon), summing to 17 min.", "BoltzTraP2, band interpolation and Boltzmann transport, 3 runs (7 atoms, 8 bands): from 73 s (2,138 irreducible k-points) to 3.0 min (4,254 irreducible k-points) on 4 vCPUs, summing to 7.0 min.", "Together these used 6.4 vCPU-hours."]}}